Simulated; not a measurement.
{"formula": "YSi", "space_group": "Cmcm", "property": "barrier to an atom's migration", "of": {"atom": "Si", "mechanism": "vacancy", "path": "the easiest"}, "method": {"name": "r²SCAN in a supercell, on paths from nudged elastic bands in the learned potential PET-MAD", "program": "The DFT code, with UPET 0.3.1 and ASE 3.30 for the paths", "known_error": "For vacancies in eight pure metals in our tests, plain r²SCAN missed measured barriers by 0.12 eV on average."}, "notes": ["The barrier is the least energy, above the lowest form of one isolated vacancy, at which the hops that were found join into an endless path. The energy to make the vacancy, its binding to other defects, and zero-point motion are left out.", "The supercell has 48 atoms and repeats every 10.6 Å, with the crystal's lattice held. The vacancy is neutral, since the crystal is a metal.", "The potential's own values and the size corrections come from structures that the learned potential PET-MAD relaxed and DFT didn't. The potential was trained on r²SCAN.", "Each energy has its own size correction, for the strain between the defect and its periodic copies, which the potential finds in a cell of 288 atoms.", "Fixed settings of the search for hops, unless a run says otherwise: BFGS relaxes the defect's forms to 0.015 eV/Å or for 150 steps, whichever comes first. A band starts with 5 to 9 images between its ends, and has springs of 1 eV/Å² and the improved tangent. FIRE moves it to 0.3 eV/Å or for 25 steps, and then, with its top image climbing and looser limits for the others, to 0.04 eV/Å or for 80 steps. A band that passes a resting place is split there. A top image that hasn't settled is then moved on its own, by BFGS. A hop is given up if its ends relax to other places, if over 0.12 eV/Å is left on its top image, or if an atom jumps over 2.2 Å between images. In a larger cell BFGS relaxes each form and saddle to 0.01 eV/Å or for 110 steps, with a saddle kept from moving along its band. Any band still running 120 minutes into the search is stopped, and so is any relaxation at 180 minutes.", "Fixed settings of DFT's correction of a hop: it takes up to 10 quasi-Newton steps, which start from the potential's force constants and move no atom over 0.2 Å. They end once the next is predicted to change the energy by under 0.02 eV, or 0.06 after the last that is allowed, and that change is added. A saddle whose first forces reach 0.15 eV/Å (rms) is also tested by a step off it, if any step is left."], "caution": "Some of these results are doubtful; see the notes after them.", "structure": {"cell": {"a": 4.287, "b": 10.561, "c": 3.84}, "sites": [["Y", "4c", 0, 0.1404, 0.25], ["Si", "4c", 0, 0.4244, 0.25]], "relaxed_in": "r²SCAN", "starting_structure": "a calculated one from the Materials Project"}, "values": {"barrier_eV": 0.95, "path_crosses_the_crystal": "along c", "hops_calculated_in_DFT": [{"between": "two Si sites", "length_Å": 2.5, "direction": "in the bc plane", "saddle_above_the_lowest_form_eV": 0.95}], "neighbours_of_the_moving_atom": {"at_the_limiting_saddle": "4 Y at 2.89 Å and 2 Si at 2.90 Å", "nearest_other_atom_there": "Y at 3.85 Å", "nearest_Y_there_had_they_not_moved": "2.78 Å", "nearest_Y_when_it_is_on_its_lattice_site": "7 at 2.96 to 3.13 Å"}, "size_correction_in_the_barrier_eV": 0.0, "by_the_learned_potential_alone": {"barrier_eV": 0.92, "energies_along_the_limiting_hop_without_size_correction_eV": [0.01, 0.26, 0.69, 0.91, 0.64, 0.23, 0.0], "limiting_hop_bows_by_Å": 0.0}}, "ground_state": {"method": "r²SCAN", "program": "dft", "energy_above_hull_meV_per_atom": 0, "magnetic_order": "none"}, "notes_on_the_results": {"notes": ["For the vacancy, DFT's energy is that of a structure which the potential relaxed and DFT didn't, since DFT's forces on it were already small. Only hops between Si's own sites were tried, though in an alloy a path through another element's may be lower.", "On the potential's vacancy and saddle, r²SCAN found forces of 0.08 eV/Å (rms). Relaxing the saddle in r²SCAN moved atoms by up to 0.05 Å. That took 1 step for the saddle.", "No barrier is given for all three directions, since the lowest path that was found between Si's own sites needs a hop of 4.67 Å, while Y's lie 2.96 Å from them, so that a cycle of jumps through those, which isn't tried, may be lower.", "In the supercell the potential has 0.91 eV for the saddle that limits its own easiest path, and on the same structures, with no atom moved, a second potential, PET-OMat, has 0.82 eV.", "The search follows a limited number of forms and hops, and can miss a lower path. Of 7 candidate hops, 6 were followed to a saddle, and 1 of those proved to be several hops in a row."]}, "run_times": {"this_property": ["The learned potential PET-MAD, relaxations and nudged elastic bands for a vacancy's hops (47 atoms, at least 6 paths, minima and saddles relaxed again with 287 atoms): 20 min on 16 vCPUs (AMD EPYC).", "The learned potential PET-MAD, finite-difference Hessian to precondition DFT's steps, 2 runs (47 atoms): 29 s each on 4 vCPUs (Intel Xeon).", "r²SCAN single point, 3 runs (47 atoms, 48 k-points): 19 to 28 s each on 16 vCPUs (AMD EPYC), summing to 71 s.", "Together these used 5.6 vCPU-hours."]}}